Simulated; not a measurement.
{"formula": "SrPdCu", "space_group": "P-6m2", "property": "orbital make-up of the electronic states", "method": {"name": "r²SCAN, with Löwdin's projections of the states", "program": "our DFT code", "known_error": "In our tests on 61 crystals, our DFT code and VASP agreed within 0.05 eV on a centre and 1 point on a share nine times in ten, but another choice of orbitals often changes a share by 10 to 60% of itself, and typically moves a centre by 0.1 eV, or by 0.3 for an early metal's d and 0.7 for a metal's p."}, "notes": ["Our DFT code projects the states on free atoms' orbitals, made orthogonal by Löwdin's method, and our own script averages over energy, so counts and shares are approximate.", "A shell's centre is the mean energy of the middle 80% of its filled states, over all its element's atoms, and its marks are the means around their 10% and 90% points. Its count includes its share of the bonds, so a formally empty shell has one too.", "Energies are from the Fermi level, and states are counted down to −12 eV. A shell may have gaps between its marks, so its centre is a mean and needn't be a level. Weight in a distant band can pull a mark far out, and the centre too.", "Densities of states are of both spins, and are converged to about 5%, except beside narrow peaks and in dips. Those at the Fermi level are averaged over about 0.1 eV, so beside a steep edge they take in its tail.", "The rest of the states lies in shells that aren't named, such as most elements' outer s, or in no orbital, as between the atoms. Most metals' empty p shells aren't projected on, so their neighbours' counts and shares take in part of that weight.", "The empty d shell of Sr is projected on for the shares, and not for the counts.", "The d shell of Sr is wide enough to take in part of the neighbours' states, so its weight at the Fermi level can be too high."], "structure": {"cell": {"a": 4.312, "c": 4.216}, "sites": [["Sr", "1a", 0, 0, 0], ["Pd", "1d", "1/3", "2/3", 0.5], ["Cu", "1f", "2/3", "1/3", 0.5]], "relaxed_in": "r²SCAN", "starting_structure": "a calculated one from the Alexandria database"}, "values": {"filled_shells": {"Pd 4d": {"electrons_per_atom": 9.7, "centre_eV": -2.73, "lower_mark_eV": -3.8, "upper_mark_eV": -1.6}, "Cu 3d": {"electrons_per_atom": 9.8, "centre_eV": -2.59, "lower_mark_eV": -3.5, "upper_mark_eV": -1.6}}, "states_at_the_fermi_level_per_eV_per_atom": 0.33, "mean_states_per_eV_per_atom_in_ranges_from_the_fermi_level": {"−1.5 to 0 eV": 0.48, "−0.3 to 0 eV": 0.34, "0 to 0.3 eV": 0.36, "0 to 1.5 eV": 0.4}, "shares_at_the_fermi_level_percent": {"Sr 4d": 31, "Pd 4d": 17, "Cu 3d": 12, "the rest": 39}, "states_at_the_fermi_level_per_eV_per_atom_of_its_element": {"Sr 4d": 0.31, "Pd 4d": 0.17, "Cu 3d": 0.12}}, "ground_state": {"method": "r²SCAN", "program": "our DFT code", "energy_above_hull_meV_per_atom": 44, "magnetic_order": "none"}, "notes_on_the_results": {"notes": ["Within 1.5 eV of the Fermi level the density of states, per eV and atom and averaged over about 0.1 eV, is highest (1.60) at the lower end of that range. Within 1.5 eV of the Fermi level it is lowest (0.17) at −0.85 eV."]}, "run_times": {"this_property": ["Our DFT code, r²SCAN single point with density of states, 2 runs (3 atoms, 900 k-points, 5,184-point k-mesh for the density of states): 29 to 33 s each on 4 vCPUs (AMD EPYC).", "Of these, the runs added for the analysis of the shells (methods run: r²SCAN) used 1.9 vCPU-minutes.", "Of these, the runs added for the analysis of the Fermi level (methods run: r²SCAN) used 2.2 vCPU-minutes.", "A calculation may also rest on runs that weren't added for it."]}}